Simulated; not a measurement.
{"material": "Ga0.75Sc0.25N with Lu on 16.7% of the cation sites, stress-free", "wanted": "its permittivity, stiffness and piezoelectric constants", "series": ["Wurtzites with 8 Lu on cation sites, in a cell of 48 formula units, stress-free: the host changes", "Ga0.75Sc0.25N with 8 X on cation sites, in a cell of 48 formula units, stress-free: the element X changes", "Ga0.75Sc0.25N with n Lu on cation sites, in a cell of 48 formula units, stress-free: the number n changes"], "method": "Plane-wave PAW DFT in our DFT code, at 0 K, in a neutral periodic cell of 48 formula units, Ga28Sc12Lu8N48, with a smooth cutoff centred at 570 eV (510 in HSE06). Structures were searched with the learned potential PET-MAD, and relaxed on the forces of r²SCAN+rVV10. The cations are in one fixed quasi-random arrangement. The cell's a and c are relaxed, and it keeps its hexagonal shape. Values in r²SCAN, PBEsol, LDA and HSE06 are each relaxed again in that functional, on its own lattice. Gaps are between the last filled and the first empty level on four k-points that include Γ, after a search for lower electronic states. Optical permittivities and Born charges are by perturbation theory, on k-points that our DFT code refines. The ions' harmonic response, the stiffness and the Berry phases are by finite differences on a shifted 2×2×2 k-mesh, and in HSE06 on those four points.", "definitions": "Permittivities are relative and at fixed strain, stiffnesses are at fixed field, and piezoelectric constants are the proper ones. All are those of one domain, with no part from moving walls, hopping defects or a change of phase. Axis 3 is c, from a cation to the anion that it bonds along c, and the tensors are averaged about it. d33f = e33/C33 and e31f = e31 − e33·C13/C33 are a clamped film's, kt² = e33²/(e33² + ε₀·ε33·C33), and the sound speed is the longitudinal one at open circuit. The effective polar frequency is that at which one vibration with all the Born charges' strength would give the ions' part of the permittivity. The shifts are means along axis 3, for a field or a strain along it, and linearity is tested only there. Coordinations are Hoppe's effective ones.", "known_errors": ["Mean errors of r²SCAN+rVV10 against measurements at room temperature, with marks that were set beforehand: undoped wurtzites' stiffness, 5% on 15 values (mark 10%); undoped wurtzites' piezoelectric constants, 17% on 6 values (mark 20%); undoped wurtzites' static permittivity, 8% on 5 values (mark 15%); d33 in wurtzite alloys other than AlScN, 57% on 4 values (mark 30%), which misses; their gain in d33, 37% on 6 changes with doping (mark 50%); wurtzites' optical permittivity, 12% on 11 values (mark 10%) and 37% on 5 changes with doping (mark 50%), which misses.", "For GaN alone, the sizes were off by these amounts: static permittivity +0 to +1% (2 values); stiffness −2 to +5% (5 values); optical permittivity +1% (1 value).", "Most alloys' measured values are films' or resonators', and laboratories differ by up to about half, so that error may not all be the method's. Strained films, GaN's piezoelectric constants and hosts other than AlN, GaN and ZnO weren't checked against measurements.", "Against denser k-meshes, in three alloys, the semilocal permittivities, stiffnesses and e33 moved by 0.2% at most, and the shears' e by under 2%.", "In 8 polar cells VASP, along our DFT code's patterns of shifts, differed on average by 12.6% in the ions' part of ε33, 1.2% in e33 and 0.3% in C33.", "In 12 nitride alloys, the standard deviation between two or three quasi-random arrangements was 0 to 8% in e33, 1 to 12% in d33f and 0 to 5% in ε33."], "phases": {"wurtzite": {"static_permittivity_33": {"r²SCAN+rVV10": 14.56, "r²SCAN": 14.48, "PBEsol": 15.4, "LDA": 15.13, "HSE06": 14.05}, "static_permittivity_11": {"r²SCAN+rVV10": 10.83, "r²SCAN": 10.89, "PBEsol": 11.45, "LDA": 11.17, "HSE06": 10.48}, "optical_permittivity_33": {"r²SCAN+rVV10": 6.03, "r²SCAN": 6.0, "PBEsol": 6.6, "LDA": 6.52, "HSE06": 5.59}, "optical_permittivity_11": {"r²SCAN+rVV10": 5.86, "r²SCAN": 5.83, "PBEsol": 6.36, "LDA": 6.31, "HSE06": 5.43}, "e33_C_per_m2": {"r²SCAN+rVV10": 2.3, "r²SCAN": 2.16, "PBEsol": 2.29, "LDA": 2.45, "HSE06": 2.18}, "e31_C_per_m2": {"r²SCAN+rVV10": -0.6, "r²SCAN": -0.56, "PBEsol": -0.58, "LDA": -0.62, "HSE06": -0.57}, "e15_C_per_m2": {"r²SCAN+rVV10": -0.24, "r²SCAN": -0.22, "PBEsol": -0.24, "LDA": -0.26, "HSE06": -0.22}, "d33_pm_per_V": {"r²SCAN+rVV10": 24.8, "r²SCAN": 22.2, "PBEsol": 27.0, "LDA": 28.7, "HSE06": 22.1}, "d31_pm_per_V": {"r²SCAN+rVV10": -9.3, "r²SCAN": -8.3, "PBEsol": -10.0, "LDA": -10.6, "HSE06": -8.2}, "d15_pm_per_V": {"r²SCAN+rVV10": -3.2, "r²SCAN": -2.9, "PBEsol": -3.3, "LDA": -3.5, "HSE06": -2.9}, "d33f_pm_per_V": {"r²SCAN+rVV10": 12.34, "r²SCAN": 11.46, "PBEsol": 13.14, "LDA": 13.47, "HSE06": 11.5}, "e31f_C_per_m2": {"r²SCAN+rVV10": -2.15, "r²SCAN": -1.96, "PBEsol": -2.16, "LDA": -2.37, "HSE06": -1.97}, "thickness_coupling_kt2_percent": {"r²SCAN+rVV10": 18.0, "r²SCAN": 16.2, "PBEsol": 18.1, "LDA": 19.7, "HSE06": 16.8}, "C33_GPa": {"r²SCAN+rVV10": 186, "r²SCAN": 189, "PBEsol": 175, "LDA": 182, "HSE06": 189}, "C11_GPa": {"r²SCAN+rVV10": 259, "r²SCAN": 258, "PBEsol": 248, "LDA": 262, "HSE06": 263}, "C12_GPa": {"r²SCAN+rVV10": 141, "r²SCAN": 136, "PBEsol": 135, "LDA": 147, "HSE06": 136}, "C13_GPa": {"r²SCAN+rVV10": 125, "r²SCAN": 122, "PBEsol": 121, "LDA": 130, "HSE06": 122}, "C44_GPa": {"r²SCAN+rVV10": 76, "r²SCAN": 76, "PBEsol": 71, "LDA": 74, "HSE06": 78}, "sound_speed_along_c_km_per_s": {"r²SCAN+rVV10": 6.06, "r²SCAN": 6.05, "PBEsol": 5.87, "LDA": 5.96, "HSE06": 6.09}, "gap_eV": {"r²SCAN+rVV10": 2.7, "r²SCAN": 2.72, "PBEsol": 2.27, "LDA": 2.44, "HSE06": 3.46}, "lattice_constants_A": {"r²SCAN+rVV10": [3.37, 5.184], "r²SCAN": [3.374, 5.21], "PBEsol": [3.369, 5.183], "LDA": [3.34, 5.126], "HSE06": [3.377, 5.209]}, "what_explains_them_in_r²SCAN+rVV10": {"c_over_a": 1.538, "mean_u": 0.3934, "least_and_most_buckling_of_a_column_A": [0.4, 0.66], "volume_per_cation_site_A3": 25.5, "density_g_per_cm3": 6.193, "by_element": {"Ga": {"coordination": 4.0, "bond_A": 1.967, "bader_charge_e": 1.63, "born_charge_11_33_e": [2.74, 2.81], "shift_against_N_pm_per_MV_per_cm": 0.31, "shift_against_N_pm_per_percent_of_strain": 0.92}, "Lu": {"coordination": 4.0, "bond_A": 2.164, "bader_charge_e": 1.94, "born_charge_11_33_e": [2.86, 3.23], "shift_against_N_pm_per_MV_per_cm": 0.45, "shift_against_N_pm_per_percent_of_strain": 2.55}, "Sc": {"coordination": 4.0, "bond_A": 2.091, "bader_charge_e": 1.89, "born_charge_11_33_e": [3.04, 3.36], "shift_against_N_pm_per_MV_per_cm": 0.52, "shift_against_N_pm_per_percent_of_strain": 2.42}, "N": {"coordination": 3.8, "bond_A": 2.014, "bader_charge_e": -1.75, "born_charge_11_33_e": [-2.84, -3.02]}}, "largest_shear_stress_that_the_held_shape_leaves_GPa": 0.3, "effective_polar_frequency_11_33_per_cm": [521, 423], "ions'_part_of_the_permittivity_33": {"linear": 8.53, "between fields of ±1 MV/cm": 8.53}, "with_the_ions_clamped": {"e33_C_per_m2": -0.79, "C33_GPa": 333}, "ions'_part_of_e33_C_per_m2": {"linear": 3.09, "between strains of ±0.5%": 3.09}}}}, "changes": {"from": "GaN with Sc on 25% of the cation sites, stress-free", "the wurtzite phase's static permittivity along c": {"r²SCAN+rVV10": 2.06, "r²SCAN": 1.91, "PBEsol": 2.19, "LDA": 2.31, "HSE06": 1.92, "methods_agree_on_the_sign": "yes"}, "the wurtzite phase's e33, in C/m²": {"r²SCAN+rVV10": 0.78, "r²SCAN": 0.73, "PBEsol": 0.81, "LDA": 0.87, "HSE06": 0.73, "methods_agree_on_the_sign": "yes"}, "the wurtzite phase's d33 with its plane clamped, in pm/V": {"r²SCAN+rVV10": 6.7, "r²SCAN": 6.16, "PBEsol": 7.36, "LDA": 7.6, "HSE06": 6.17, "methods_agree_on_the_sign": "yes"}, "the wurtzite phase's thickness coupling kt², in %": {"r²SCAN+rVV10": 10.8, "r²SCAN": 9.8, "PBEsol": 11.3, "LDA": 12.2, "HSE06": 10.1, "methods_agree_on_the_sign": "yes"}, "the wurtzite phase's C33, in GPa": {"r²SCAN+rVV10": -83, "r²SCAN": -81, "PBEsol": -81, "LDA": -87, "HSE06": -84, "methods_agree_on_the_sign": "yes"}}, "r²SCAN+rVV10_structure_of_the_wurtzite_phase": {"cell_A": [[10.11, 0.0, 0.0], [0.0, 11.674, 0.0], [0.0, 0.0, 10.369]], "fractional_positions": {"Ga": "0.0023 0.0027 0.0030; 0.1641 0.2481 0.0100; 0.9950 0.1596 0.2495; 0.1665 0.4117 0.2501; 0.9957 0.0009 0.5023; 0.9986 0.1583 0.7547; 0.0012 0.4900 0.0059; 0.1600 0.9211 0.2555; 0.0051 0.5085 0.5031; 0.1624 0.7542 0.5091; 0.9970 0.6739 0.7589; 0.1614 0.9211 0.7492; 0.3401 0.1674 0.2579; 0.5024 0.4082 0.2600; 0.5107 0.2496 0.5025; 0.3334 0.4966 0.0132; 0.4967 0.7535 0.0051; 0.5035 0.9216 0.2516; 0.4961 0.7518 0.5001; 0.4927 0.9177 0.7559; 0.8416 0.2450 0.0028; 0.6669 0.1668 0.2484; 0.8331 0.2429 0.5011; 0.6729 0.1619 0.7581; 0.8337 0.7565 0.0108; 0.8327 0.9284 0.2495; 0.6655 0.4979 0.5047; 0.8440 0.9187 0.7600", "Lu": "0.1619 0.2467 0.4844; 0.1674 0.4178 0.7538; 0.0057 0.6671 0.2340; 0.6677 0.0082 0.5097; 0.8407 0.4077 0.7310; 0.6687 0.4953 0.9952; 0.8369 0.7521 0.4907; 0.6684 0.6792 0.7527", "Sc": "0.1647 0.7542 0.9831; 0.3247 0.0005 0.0087; 0.4963 0.2501 0.9980; 0.3332 0.9910 0.4862; 0.3291 0.1603 0.7430; 0.4968 0.4119 0.7372; 0.3318 0.6766 0.2431; 0.3339 0.5064 0.4818; 0.3347 0.6695 0.7441; 0.6692 0.9977 0.9866; 0.8340 0.4051 0.2603; 0.6585 0.6679 0.2436", "N": "0.0012 0.0015 0.1909; 0.1673 0.2438 0.2061; 0.9830 0.1572 0.4354; 0.1569 0.4254 0.4401; 0.9999 0.0001 0.6924; 0.1527 0.2411 0.6920; 0.0027 0.1649 0.9461; 0.1697 0.4147 0.9644; 0.0044 0.4842 0.1930; 0.1730 0.7698 0.1805; 0.0166 0.6642 0.4416; 0.1498 0.9134 0.4441; 0.0046 0.5213 0.6907; 0.1577 0.7578 0.7057; 0.9874 0.6582 0.9566; 0.1565 0.9259 0.9365; 0.3312 0.0034 0.2151; 0.5001 0.2482 0.1997; 0.3531 0.1665 0.4484; 0.5096 0.4107 0.4515; 0.3298 0.9898 0.6912; 0.5123 0.2360 0.6935; 0.3219 0.1687 0.9459; 0.4836 0.4174 0.9387; 0.3364 0.4915 0.2088; 0.4972 0.7650 0.1915; 0.3277 0.6837 0.4483; 0.5062 0.9069 0.4378; 0.3358 0.5038 0.6794; 0.4944 0.7651 0.6874; 0.3410 0.6591 0.9527; 0.4900 0.9106 0.9438; 0.6643 0.0049 0.1947; 0.8346 0.2366 0.1905; 0.6700 0.1827 0.4348; 0.8380 0.4166 0.4682; 0.6679 0.9945 0.7245; 0.8348 0.2231 0.6870; 0.6769 0.1735 0.9445; 0.8503 0.4039 0.9437; 0.6615 0.4899 0.2031; 0.8268 0.7653 0.2033; 0.6515 0.6580 0.4495; 0.8404 0.9282 0.4358; 0.6638 0.5018 0.6991; 0.8489 0.7633 0.6987; 0.6676 0.6805 0.9651; 0.8485 0.9139 0.9485"}}, "run_times": ["one phase's search with PET-MAD, and its r²SCAN+rVV10 relaxations in our DFT code, 2 runs (96 atoms): 180 to 190 s each on 8 vCPUs (AMD EPYC).", "r²SCAN+rVV10 relaxations and responses to fields and strains, for 1 phase, in our DFT code (96 atoms): 172 s on one H200.", "the phases relaxed again in r²SCAN, in our DFT code, with steps from PET-MAD (96 atoms): 98 s on 8 vCPUs (AMD EPYC).", "r²SCAN relaxations and responses to fields and strains, for 1 phase, in our DFT code (96 atoms): 117 s on one H200.", "the phases relaxed again in PBEsol, in our DFT code, with steps from PET-MAD (96 atoms): 51 s on 8 vCPUs (AMD EPYC).", "PBEsol relaxations and responses to fields and strains, for 1 phase, in our DFT code (96 atoms): 105 s on one H200.", "the phases relaxed again in LDA, in our DFT code, with steps from PET-MAD (96 atoms): 70 s on 8 vCPUs (AMD EPYC).", "LDA relaxations and responses to fields and strains, for 1 phase, in our DFT code (96 atoms): 79 s on one H200.", "HSE06 relaxations and responses to fields and strains, for 1 phase, in our DFT code (96 atoms): 257 s on one H200."]}